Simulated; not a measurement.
{"film": "amorphous InGaZnO₄", "defect": "one added H", "method": "Plane-wave PAW DFT in VASP 6.6.1, with the potentials In_d, Ga_d_GW, Zn, O and H, at 450 eV, in a periodic amorphous cell of about 72 metal atoms, made self-consistent at the one k-point (¼, ¼, ¼). Each run begins with a rough one in PBEsol, which in a charged cell gives a BRMIX warning, as it starts from neutral atoms. Every run is a single point at a structure that r²SCAN relaxed in our DFT code, in a cell that a learned potential had quenched. A defect's structure is a minimum from a search about one site. It needn't be the lowest there, nor its charge the stable one. The cell has one defect for about 100 O, and a uniform background cancels any charge. Its O are matched to the perfect film's by the least movement, which also names any vacant site, and a distance from the defect is from the nearest of that site and its H. r²SCAN and LAK are meta-GGAs, and HSE06 is a screened hybrid. A quadrupole coupling, as NMR sees it, is C_Q = eQV_zz/h, where V_zz is the largest principal value in size of the electric field gradient at the nucleus, with the atoms at rest and no spin. η is that tensor's asymmetry, from 0 to 1, and near 1 the sign of C_Q means little. Q is 2.85783 for ²H, −25.58 for ¹⁷O, 772 for ¹¹⁵In, 107 for ⁷¹Ga and 122 for ⁶⁷Zn, in mb (Pyykkö, Mol. Phys. 116, 1328, 2018), the last good to 8%. The cores are frozen, so their polarisation is left out. The atoms described are any H, any hydroxyl's O, the nearest metal to any H on metal and, where electrons are trapped, the nearby metal or pair of metals whose spheres gain most s electrons in r²SCAN. Beside an H, those must also match the metals that hold the electrons in our DFT code. If that leaves no O or no metal, the most changed one is added, which is that within 4 Å whose 1s level the defect moves most, up or down. In, Ga and Zn count as bonded to O within 2.65, 2.35 and 2.5 Å, and to H within 2.45, 2.2 and 2.25, and H to O within 1.3.", "film's_making": "The film is modelled by 8 cubic, periodic and stoichiometric cells of 168 atoms, with no surface and no hydrogen of their own. A learned potential cooled each from a melt, at 10 K/ps from 1,900 to 700 K, at no pressure. r²SCAN relaxed the cells to zero pressure, though a cube keeps a shear stress of about 1 GPa, and aged them: it put a vacancy (neutral, and +2) or a proton at each O, or a hydride beside each metal atom, relaxed, undid that and relaxed again, and kept any form that was over 0.04 eV lower with no O–O or metal–metal bond. A wider search can still find lower ones. A sputtered or ALD film isn't made so, and its structure may differ.", "known_errors": "Against PySCF's r²SCAN with all electrons in 11 small molecules, the gradients at In, Ga and Zn were on average 10 to 12% too small with the usual potentials, and 2 to 4% with semicore ones, which free the next s and p shells. With either they were about 4% too small at O, and 3% too large at H. In four cells of amorphous InGaZnO₄, semicore potentials raised In's by 10%, Ga's by 9% and Zn's by 4%. No value here is corrected for that. In five defects' cells with the usual potentials, a cutoff of 600 eV or four k-points moved an element's in r²SCAN by under 1% on average. No larger cell was tried, and no second code has repeated a film.", "lab_check": "Against seven measured couplings of Zn, Ga and O in crystalline oxides and hydroxides, r²SCAN's median miss was 20%, which misses our bar of 15%, LAK's 20% and HSE06's 18%. r²SCAN's were 20 to 26% too small at three Ga, 43% at the one Zn, and up to 17% too large at three O. With semicore potentials, which we tried afterwards, its median miss was 18%. We found none at In or H, or in a film.", "series": "Quadrupole couplings: added H atoms in amorphous InGaZnO₄", "cell": {"name": "cell 2, site 89", "atoms_with_no_defect": "In24 Ga24 Zn24 O96", "side_Å": 12.93, "film's_density_g/cm³": 5.84}, "charge": "−1", "hydrogen_is": "a hydroxyl", "atoms_within_4_Å_of_the_defect_or_described_below,_by_their_numbers_in_this_cell,_xyz_in_Å": "H 168: 0.00 0.00 0.00; O 158: -0.72 -0.60 -0.37; O 110: 1.03 0.72 0.95; Ga 40: 0.14 -1.27 -1.95; In 19: -0.36 -0.11 2.38; Ga 30: -2.39 0.27 -0.23; O 89: 1.74 -0.32 -1.74; O 128: 0.27 2.04 -1.60; Ga 37: 1.29 2.28 -0.05; O 85: -2.09 0.75 1.52; In 23: 2.73 -0.53 1.24; O 141: -0.82 -2.14 2.40; O 103: -1.44 -1.17 -2.83; Ga 26: 1.56 1.30 -2.75; O 123: 0.78 -2.96 -1.60; O 165: 1.67 -1.00 3.01; O 129: -2.98 1.82 -1.07; O 147: 2.76 2.41 -1.21; O 131: -3.71 -0.96 -0.67; O 118: 3.42 -1.93 -0.08; In 21: -1.96 2.90 1.80; Zn 65: -0.23 -3.97 -0.07; Zn 63: 0.23 3.50 2.99", "about_this_form": ["Its H is bonded as at charge +1, and metals nearby trap the two further electrons. Except in Ga-rich films with no In, such forms nearly always lie over their site's form at +1 in HSE06, even with the Fermi level at the conduction edge.", "The film doesn't go back once this defect is undone, so its changes include a lasting rearrangement."], "nuclei": [{"nucleus": "²H of atom 168", "is": "a hydroxyl's H", "neighbours_(and_how_many_O_each_metal_has)": "nearest O at 1.003 and 1.57 Å; its O has Ga at 1.89 Å (4 O), Ga at 1.92 Å (4 O)", "C_Q_MHz": {"r²SCAN": 0.178, "LAK": 0.175, "HSE06": 0.179}, "η": {"r²SCAN": 0.1, "LAK": 0.11, "HSE06": 0.1}}, {"nucleus": "¹⁷O of atom 158", "is": "a hydroxyl's O", "neighbours_(and_how_many_O_each_metal_has)": "Ga at 1.89 Å (4 O), Ga at 1.92 Å (4 O); H at 1.003 Å", "from_the_defect_Å": 1.0, "in_the_perfect_film": "Ga at 1.82 Å (4 O), In at 2.14 Å (5 O), In at 2.16 Å (6 O)", "moved_from_there_Å": 1.99, "in_the_perfect_film_in_r²SCAN": {"C_Q_MHz": 3.72, "η": 0.88}, "C_Q_MHz": {"r²SCAN": 5.11, "LAK": 5.02, "HSE06": 5.25}, "η": {"r²SCAN": 0.64, "LAK": 0.74, "HSE06": 0.62}}, {"nucleus": "¹¹⁵In of atom 21", "is": "a metal with a share of the trapped electrons", "neighbours": "O at 2.11, 2.17 and 2.25 Å; nearest metal Zn at 2.56 Å", "from_the_defect_Å": 3.93, "in_the_perfect_film": "O at 2.04, 2.06, 2.09, 2.14 and 2.41 Å; nearest metal Ga at 3.07 Å", "moved_from_there_Å": 0.88, "s_electrons_gained_in_r²SCAN": 0.17, "in_the_perfect_film_in_r²SCAN": {"C_Q_MHz": -202, "η": 0.97}, "C_Q_MHz": {"r²SCAN": -406, "LAK": -417, "HSE06": -430}, "η": {"r²SCAN": 0.41, "LAK": 0.39, "HSE06": 0.4}}, {"nucleus": "⁶⁷Zn of atom 63", "is": "a metal with a share of the trapped electrons", "neighbours": "O at 2.08, 2.15, 2.22 and 2.23 Å; nearest metal In at 2.56 Å", "from_the_defect_Å": 4.61, "in_the_perfect_film": "O at 1.90, 2.11, 2.12, 2.14 and 2.18 Å; nearest metal Ga at 2.82 Å", "moved_from_there_Å": 0.18, "s_electrons_gained_in_r²SCAN": 0.07, "in_the_perfect_film_in_r²SCAN": {"C_Q_MHz": -17.8, "η": 0.63}, "C_Q_MHz": {"r²SCAN": -12.4, "LAK": -13.1, "HSE06": -13.3}, "η": {"r²SCAN": 0.1, "LAK": 0.08, "HSE06": 0.05}}], "other_atoms_within_4_Å": {"columns": "the atom (and its neighbours), its distance from the defect in Å, C_Q in MHz in the perfect film in r²SCAN, the same here in r²SCAN, LAK and HSE06, and η here in r²SCAN", "rows": ["O 110 (In2Ga) 1.57 5.23 4.56 4.28 4.77 0.57", "Ga 40 (4 O) 2.33 25.8 25.6 25.9 26.7 0.92", "In 19 (5 O, was 6 O) 2.41 -159 172 169 181 0.61", "Ga 30 (4 O) 2.41 -16.4 18.7 18.7 19.3 0.52", "O 89 (Ga2Zn) 2.48 4.15 -4.03 -3.88 -4.14 0.94", "O 128 (InGa2) 2.61 5.17 4.69 4.36 4.90 0.47", "Ga 37 (4 O) 2.62 28.4 22.7 22.7 23.3 0.86", "O 85 (In2Ga, was In2Zn) 2.69 3.83 3.26 2.93 3.48 0.89", "In 23 (5 O) 3.04 -164 -173 -171 -184 0.85", "O 141 (In2Ga, was In2GaZn) 3.32 -2.20 4.78 4.47 4.98 0.57", "O 103 (In2Ga, was InGa2) 3.38 5.19 5.18 4.77 5.44 0.91", "Ga 26 (6 O, was 5 O) 3.42 28.3 -18.7 -18.9 -19.3 0.12", "O 123 (Ga2Zn) 3.45 4.74 4.76 4.42 4.92 0.73", "O 165 (In4) 3.58 -2.32 -1.92 -1.89 -1.95 0.50", "O 129 (In2Ga2, was In3Ga2) 3.65 2.49 4.90 4.71 5.05 0.53", "O 147 (Ga3Zn) 3.86 -2.86 -3.10 -2.96 -3.21 0.34", "O 131 (In2GaZn) 3.89 1.75 2.69 2.47 2.81 0.40", "O 118 (In2Ga, was In2GaZn) 3.93 2.47 4.79 4.45 5.03 0.45", "Zn 65 (3 O, was 4 O) 3.97 -31.8 -45.9 -45.9 -48.4 0.74"]}, "run_times": ["r²SCAN ground state, with core levels and field gradients, in VASP, 2 runs (168 to 169 atoms): 649 to 1,333 s each on 16 vCPUs (AMD EPYC, Intel Xeon).", "LAK ground state, with core levels and field gradients, in VASP (169 atoms): 682 s on 16 vCPUs (Intel Xeon).", "HSE06 ground state, with core levels and field gradients, in VASP (169 atoms): 3,065 s on 16 vCPUs (Intel Xeon)."]}